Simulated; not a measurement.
{"material": "amorphous SiO₂/largely crystalline HfO₂ with an oxide layer of 75% Ta and 25% Gd", "family": "dipole layers between amorphous silica and largely crystalline hafnia", "design": {"dopant": "Gd", "codopant": "Ta", "share": 75}, "added_cations_1e14_per_cm2": {"Gd": 1.81, "Ta": 5.44}, "method": "Learned potentials made this structure. NEP89 quenched the two films, and PET-MAD relaxed them, and then, with every mass set to 25 u, melted the middle of the stack at 5000 K, held it at 3200 K for 4.5 ps, cooled it to 1400 K in 9 ps and then to 100 K, and relaxed it. r²SCAN in VASP at 420 eV (PAW, Γ point, dipole correction) then relaxed it for up to 12 steps, towards 0.12 eV/Å. Atoms tagged 0 stayed where the potentials put them, and those tagged 2 moved as one body. A threshold shift is the vacuum step of a blank, which is the same stack with a layer of HfO₂, less this stack's. The learned potential is poor for open 4f shells, so it melted Y in place of Gd, and only the DFT relaxation tells the two apart. There Gd is trivalent, with its 4f electrons held in the core, so their levels are left out of the gap. Our DFT code has no PAW file of Eu, Gd or Yb with 4f in the core, so VASP calculated these cells. The undoped ones are our DFT code's.", "check_against_measurements": "This method missed its check: for six elements, differences between mean shifts were 0.32 V off, where 0.25 was allowed and predicting no change gives 0.44. That supports a large change's direction, and not its size. The other quantities are unchecked. Measured with Gd alone, in other stacks: about −0.35 V from a cap of unknown dose, though +0.11 V without the gate's silicon overlayer (Caraveo-Frescas et al., Applied Physics Letters, 2012).", "limits": "There is no silicon channel, gate metal or fixed charge, and the layer was put at the interface by hand. The potentials have no explicit long-range electrostatics. PET-MAD's energies favour large dipoles more than r²SCAN's do, so it probably exaggerates differences between layers. The slab's free faces can set its gap. The melt's height is fixed by an assumed volume for each oxide, which the added thickness mostly repeats.", "note": "This is one small glass. Its step scatters from glass to glass by 0.6 to 1.2 V, depending on the layer, so only the mean of many is a prediction. A state's shares are of its weight inside VASP's PAW spheres, and another division would give other shares.", "zero_of_the_shifts": "The blank only adds HfO₂ to HfO₂, which should shift nothing, yet its vacuum step lies 0.26 ± 0.05 V from that of the stack with no layer, for an unknown cause. So the zero of these shifts is unsure by about that much, and those from the blank were mostly more negative than the measured ones. This layer's mean shift is negative from the blank and positive from the stack with no layer, so the calculation doesn't show which way it moves a threshold.", "threshold_shift_of_all_cells_V": {"mean": -0.2, "standard_error": 0.069, "cells": 125, "mean_from_the_stack_with_no_layer": 0.067}, "r2SCAN": {"vacuum_step_hafnia_less_silica_eV": -1.676, "slab_gap_eV": 3.969, "highest_filled_state_shares": {"O": 0.96, "Si": 0.01, "Hf": 0.01, "Ta": 0.02, "Gd": 0.0}, "lowest_empty_state_shares": {"O": 0.13, "Si": 0.0, "Hf": 0.84, "Ta": 0.03, "Gd": 0.0}, "threshold_shift_V": -0.185, "largest_force_left_eV_per_angstrom": 0.745, "dopants": {"Gd": {"effective_coordination_number": 5.26, "oxygen_bond_angstrom": 2.3, "share_of_its_oxygens_on_Si": 0.6, "share_of_its_oxygens_on_Hf": 0.2}, "Ta": {"effective_coordination_number": 4.79, "oxygen_bond_angstrom": 1.929, "share_of_its_oxygens_on_Si": 0.21, "share_of_its_oxygens_on_Hf": 0.61}}, "Si_O_Si_bridges": 42, "oxygens_on_one_Si": 12, "O_O_bonds": 0}, "structure_from_the_learned_potentials": {"cell_angstrom": [10.5, 10.5, 30.0], "elements": "O O O O Si O Si O O O O O Si O O Si Si Si O Si Si O O O Si O Si O O Si O O O Si O O O O O Si Si O O Si O O O O O Si Si O O O O O O Si Si O Si O O O Si Si O O Si O O Si O Hf Hf O O O O O O O O O O O O Hf O O Hf Hf O O O Hf Hf O O Hf O Hf Hf O Hf Hf Hf Hf O O Hf O Hf O O O O O O O O O O Hf O O O O Hf Hf Hf Hf O O O O Hf O Hf O O Hf O O O Ta O Ta Gd O O O O O O O O O Ta Ta O O O Ta Ta O O O O Gd", "tags": "01001111001000010100011011110001001000001110110010001011111100011010110121211222221112211222122211121112112111222212111121112122211212222221211111111111111111111111111111", "positions_angstrom": [[7.958, 3.794, 7.813], [6.411, 8.853, 10.144], [5.118, 6.359, 5.513], [9.864, 5.05, 6.262], [3.187, 9.046, 9.775], [0.887, 3.163, 10.159], [4.532, 3.828, 10.42], [1.693, 0.497, 14.637], [9.252, 0.925, 7.964], [0.346, 1.408, 5.831], [8.65, 3.757, 14.403], [6.62, 9.999, 7.827], [1.799, 3.466, 8.775], [5.679, 4.941, 7.602], [5.818, 0.955, 5.654], [0.691, 9.347, 11.206], [1.825, 1.175, 6.509], [7.644, 7.289, 11.935], [1.164, 7.209, 6.72], [4.845, 2.131, 6.205], [5.746, 4.946, 5.969], [6.068, 3.78, 9.843], [9.658, 2.529, 12.257], [1.703, 10.051, 6.514], [0.731, 2.642, 11.725], [6.053, 6.93, 11.913], [8.159, 7.64, 16.993], [6.621, 7.322, 17.344], [5.318, 7.782, 7.842], [0.31, 5.913, 7.294], [3.46, 8.271, 6.168], [4.618, 2.659, 11.53], [8.858, 8.914, 8.993], [5.643, 9.071, 8.776], [4.027, 7.692, 10.171], [2.117, 8.838, 8.593], [7.311, 4.863, 5.504], [4.976, 3.59, 5.453], [1.847, 2.175, 7.797], [2.095, 8.552, 6.995], [9.463, 7.524, 9.587], [2.328, 9.482, 11.047], [7.005, 2.328, 12.935], [9.296, 1.217, 6.335], [7.815, 8.957, 12.16], [3.338, 3.641, 9.333], [4.357, 10.012, 9.094], [9.771, 6.56, 8.319], [8.325, 6.838, 10.519], [6.4, 3.652, 8.286], [5.002, 7.804, 6.242], [8.697, 2.614, 5.759], [0.26, 7.906, 10.477], [8.28, 0.032, 5.785], [8.836, 1.194, 14.572], [7.981, 0.491, 10.301], [4.254, 5.236, 11.13], [9.178, 10.485, 9.298], [5.554, 1.728, 12.495], [0.663, 0.825, 17.051], [6.719, 10.214, 6.19], [3.318, 1.574, 5.931], [5.481, 2.404, 7.715], [5.858, 0.289, 11.827], [7.048, 9.963, 11.136], [8.514, 4.124, 6.316], [0.021, 10.497, 10.214], [6.064, 8.851, 5.565], [8.572, 2.366, 13.496], [8.422, 6.725, 13.191], [1.253, 4.799, 8.026], [4.532, 6.785, 11.418], [6.268, 2.461, 22.724], [8.792, 9.389, 20.411], [7.733, 2.458, 24.116], [7.208, 5.637, 19.541], [9.8, 4.209, 20.728], [1.015, 5.961, 22.727], [1.016, 9.465, 22.723], [1.018, 2.464, 22.733], [8.991, 9.474, 22.526], [3.78, 7.715, 24.482], [4.778, 2.198, 18.781], [10.149, 0.704, 20.92], [9.055, 7.43, 18.36], [6.586, 4.206, 24.546], [3.743, 9.475, 22.527], [0.89, 0.705, 19.194], [4.922, 0.819, 20.892], [3.778, 4.213, 24.493], [5.156, 7.709, 23.017], [7.738, 5.958, 24.115], [10.257, 4.092, 16.974], [1.341, 7.714, 24.536], [8.994, 2.462, 22.534], [5.15, 0.711, 23.016], [6.054, 4.165, 18.789], [4.84, 4.188, 20.752], [7.612, 0.599, 20.649], [10.4, 0.714, 23.018], [3.508, 0.597, 16.803], [6.24, 7.674, 19.324], [3.433, 9.406, 20.336], [6.591, 7.709, 24.542], [3.419, 5.959, 20.514], [3.549, 2.421, 20.429], [7.738, 9.462, 24.112], [3.42, 2.556, 17.093], [4.644, 6.036, 18.796], [2.377, 0.67, 20.65], [2.488, 5.961, 24.112], [6.265, 9.46, 22.727], [2.486, 2.462, 24.121], [9.025, 4.213, 24.49], [2.334, 7.637, 20.215], [1.334, 0.711, 24.545], [2.117, 9.614, 18.605], [2.27, 4.293, 20.339], [4.826, 7.65, 20.888], [7.43, 4.122, 17.201], [9.025, 0.71, 24.491], [10.203, 7.829, 20.833], [7.313, 9.41, 18.962], [9.046, 6.182, 20.294], [6.582, 0.711, 24.542], [3.807, 6.014, 15.265], [3.776, 0.714, 24.489], [1.337, 4.215, 24.547], [10.403, 7.714, 23.014], [8.809, 2.334, 20.507], [0.757, 7.93, 18.538], [10.402, 4.21, 23.022], [10.034, 9.724, 18.834], [8.992, 5.964, 22.53], [9.03, 7.715, 24.483], [3.745, 5.959, 22.53], [2.487, 9.466, 24.111], [3.743, 2.466, 22.535], [5.15, 4.207, 23.021], [2.304, 4.432, 17.464], [6.267, 5.957, 22.73], [0.745, 4.02, 18.842], [4.803, 4.098, 17.095], [3.033, 8.798, 15.171], [2.172, 2.339, 18.751], [6.249, 0.617, 19.22], [1.63, 3.48, 12.855], [2.536, 1.895, 13.677], [8.937, 0.503, 16.61], [7.651, 7.723, 20.786], [3.531, 7.234, 12.615], [7.086, 1.099, 17.644], [2.43, 7.044, 17.606], [4.411, 1.466, 13.635], [0.686, 8.65, 16.581], [0.992, 6.788, 14.315], [2.725, 2.9, 15.264], [0.311, 5.937, 19.1], [8.766, 4.59, 16.068], [1.973, 10.097, 16.302], [10.03, 2.321, 18.926], [4.946, 9.529, 19.04], [1.555, 1.264, 12.061], [3.592, 5.725, 17.118], [2.736, 7.229, 14.287], [8.766, 6.475, 15.954], [8.465, 8.95, 16.084], [0.243, 9.216, 12.726], [7.071, 2.754, 19.713], [9.695, 8.082, 14.194]]}, "structure_after_r2SCAN": {"cell_angstrom": [10.5, 10.5, 30.0], "elements": "O O O O Si O Si O O O O O Si O O Si Si Si O Si Si O O O Si O Si O O Si O O O Si O O O O O Si Si O O Si O O O O O Si Si O O O O O O Si Si O Si O O O Si Si O O Si O O Si O Hf Hf O O O O O O O O O O O O Hf O O Hf Hf O O O Hf Hf O O Hf O Hf Hf O Hf Hf Hf Hf O O Hf O Hf O O O O O O O O O O Hf O O O O Hf Hf Hf Hf O O O O Hf O Hf O O Hf O O O Ta O Ta Gd O O O O O O O O O Ta Ta O O O Ta Ta O O O O Gd", "tags": "01001111001000010100011011110001001000001110110010001011111100011010110121211222221112211222122211121112112111222212111121112122211212222221211111111111111111111111111111", "positions_angstrom": [[7.958, 3.794, 7.813], [6.414, 8.891, 10.157], [5.118, 6.359, 5.513], [9.864, 5.05, 6.262], [3.204, 9.053, 9.746], [0.779, 3.216, 10.044], [4.498, 3.878, 10.435], [1.462, 1.298, 14.556], [9.252, 0.925, 7.964], [0.346, 1.408, 5.831], [8.438, 3.841, 14.384], [6.62, 9.999, 7.827], [1.799, 3.466, 8.775], [5.679, 4.941, 7.602], [5.818, 0.955, 5.654], [0.75, 9.369, 11.167], [1.825, 1.175, 6.509], [7.558, 7.318, 11.947], [1.164, 7.209, 6.72], [4.845, 2.131, 6.205], [5.746, 4.946, 5.969], [6.025, 3.758, 9.847], [9.608, 2.736, 12.188], [1.703, 10.051, 6.514], [0.664, 2.828, 11.632], [5.951, 7.067, 11.943], [7.761, 8.216, 16.8], [6.218, 7.972, 17.186], [5.318, 7.782, 7.842], [0.31, 5.913, 7.294], [3.46, 8.271, 6.168], [4.461, 2.702, 11.563], [8.858, 8.914, 8.993], [5.643, 9.071, 8.776], [4.02, 7.698, 10.134], [2.117, 8.838, 8.593], [7.311, 4.863, 5.504], [4.976, 3.59, 5.453], [1.847, 2.175, 7.797], [2.095, 8.552, 6.995], [9.445, 7.518, 9.597], [2.355, 9.587, 10.98], [6.927, 2.521, 12.757], [9.296, 1.217, 6.335], [7.858, 9.013, 12.146], [3.311, 3.685, 9.352], [4.357, 10.012, 9.094], [9.771, 6.56, 8.319], [8.306, 6.856, 10.563], [6.4, 3.652, 8.286], [5.002, 7.804, 6.242], [8.697, 2.614, 5.759], [0.229, 7.928, 10.52], [8.28, 0.032, 5.785], [8.699, 1.217, 14.284], [7.969, 0.53, 10.28], [4.266, 5.277, 11.179], [9.164, 10.491, 9.296], [5.498, 1.79, 12.487], [0.365, 1.594, 16.874], [6.719, 10.214, 6.19], [3.318, 1.574, 5.931], [5.481, 2.404, 7.715], [5.855, 0.347, 11.832], [7.035, 10.023, 11.132], [8.514, 4.124, 6.316], [-0.022, 10.502, 10.267], [6.064, 8.851, 5.565], [8.475, 2.528, 13.371], [8.251, 6.81, 13.287], [1.253, 4.799, 8.026], [4.414, 6.845, 11.466], [5.897, 3.282, 22.474], [8.416, 10.187, 20.184], [7.361, 3.28, 23.866], [6.88, 6.409, 19.343], [9.441, 5.013, 20.533], [0.644, 6.783, 22.477], [0.644, 10.287, 22.473], [0.646, 3.286, 22.483], [8.619, 10.296, 22.276], [3.408, 8.536, 24.232], [4.462, 3.012, 18.532], [9.802, 1.521, 20.692], [8.665, 8.184, 18.177], [6.214, 5.028, 24.296], [3.371, 10.297, 22.277], [0.564, 1.515, 18.98], [4.581, 1.645, 20.654], [3.406, 5.034, 24.243], [4.784, 8.531, 22.767], [7.366, 6.779, 23.865], [9.92, 4.783, 16.744], [0.969, 8.535, 24.285], [8.622, 3.283, 22.284], [4.778, 1.533, 22.766], [5.741, 4.99, 18.562], [4.505, 4.98, 20.521], [7.288, 1.411, 20.381], [10.028, 1.536, 22.768], [3.186, 1.349, 16.702], [5.88, 8.48, 19.124], [3.091, 10.22, 20.115], [6.219, 8.53, 24.292], [3.063, 6.792, 20.268], [3.227, 3.242, 20.177], [7.366, 10.284, 23.862], [3.153, 3.342, 16.849], [4.285, 6.855, 18.605], [2.052, 1.485, 20.412], [2.116, 6.783, 23.862], [5.893, 10.282, 22.477], [2.115, 3.284, 23.871], [8.654, 5.034, 24.24], [1.974, 8.467, 20.077], [0.962, 1.533, 24.295], [1.752, 10.367, 18.42], [1.958, 5.124, 20.047], [4.473, 8.474, 20.666], [7.121, 4.832, 16.956], [8.653, 1.532, 24.241], [9.839, 8.638, 20.577], [6.969, 10.186, 18.718], [8.684, 6.959, 20.069], [6.211, 1.533, 24.291], [3.485, 7.007, 15.116], [3.404, 1.536, 24.239], [0.965, 5.037, 24.297], [10.031, 8.536, 22.764], [8.481, 3.152, 20.264], [0.368, 8.696, 18.374], [10.03, 5.032, 22.771], [9.67, 10.538, 18.628], [8.621, 6.785, 22.28], [8.658, 8.537, 24.233], [3.373, 6.78, 22.28], [2.115, 10.287, 23.861], [3.371, 3.288, 22.285], [4.778, 5.029, 22.771], [1.949, 5.154, 17.092], [5.895, 6.778, 22.48], [0.445, 4.812, 18.546], [4.471, 4.953, 16.925], [2.565, 9.506, 14.959], [1.858, 3.139, 18.523], [5.925, 1.435, 18.951], [1.576, 3.802, 12.607], [2.613, 2.327, 13.472], [8.671, 0.962, 16.475], [7.294, 8.522, 20.562], [3.297, 7.372, 12.507], [6.795, 1.868, 17.388], [2.017, 7.778, 17.515], [4.414, 1.532, 13.666], [0.231, 9.447, 16.436], [0.644, 7.246, 14.475], [2.958, 3.567, 14.896], [-0.054, 6.703, 18.876], [8.459, 5.147, 15.768], [1.683, 10.818, 16.18], [9.747, 3.135, 18.738], [4.6, 10.327, 18.823], [1.591, 1.513, 11.957], [3.234, 6.53, 16.89], [2.223, 7.965, 13.982], [8.395, 7.063, 15.809], [8.023, 9.489, 15.848], [0.621, 9.207, 12.784], [6.75, 3.554, 19.451], [9.336, 8.557, 14.111]]}, "run_times": ["melt and quench of 2 cells with the learned potential PET-MAD, 64 runs (170 atoms): 2,797 to 6,468 s each on 4 vCPUs (AMD EPYC, Intel Xeon).", "r²SCAN relaxation in VASP, 127 runs (170 atoms): 1,144 to 11,300 s each on 16 vCPUs (AMD EPYC, Intel Xeon).", "HSE06 single point in VASP, 4 runs (170 atoms): 1,618 to 2,633 s each on 16 vCPUs (AMD EPYC)."]}